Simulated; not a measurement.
{"formula": "TmZnAl", "space_group": "P6_3/mmc", "property": "optical response and colour of a metal", "method": {"name": "r²SCAN", "program": "our DFT code", "known_error": "In our tests on 21 metals, its reflectance near 633 nm missed the measured one by 4 percentage points in the median, but by 19 to 28 in copper, TiN and AuAl₂, and in an earlier test by 38 in VN."}, "notes": ["The spectrum is that of independent particles, without local fields or spin–orbit coupling. The free electrons' damping isn't calculated, but taken as 0.1 eV. The transitions between bands are smeared by 0.1 eV, and their lifetimes, which would smooth peaks and dips, are left out.", "A reflectance is a flat surface's at normal incidence, and the colour is that of its mirror reflection in daylight. They and ε are means over polarisations. The film is free-standing and has that mean ε, and the sunlight is AM1.5G. The sphere is far smaller than the wavelength, and a value for a range is a mean over photon energy. The dip is the lowest clear local minimum from 390 to 750 nm, and its place is only rough.", "The 4f electrons of Tm are held in the core, so every transition from or to them is missing.", "The lowest plasmon is taken as the first energy at which ε₁ rises through zero with an ε₂ under 2, or under 5 if that zero is sharp. The strongest peak of energy loss can lie far higher. Over 8 eV ε₁ often grazes zero, so the plasmon can be many eV wide, and another zero could have counted. Its energy hasn't been tested against measurement.", "The remaining notes are on the crystal's structure and ground state.", "A real form can lie above another if it is made at high pressure or temperature. DFT can also misrank two forms, as r²SCAN puts rutile above anatase, and hcp Co above bcc.", "Tm is calculated as trivalent, with its 4f electrons held in the core, so their moment and levels are left out. Its PAW file is pslibrary's, regenerated with an added f projector that was set by agreement with VASP."], "caution": "The crystal's structure or ground state is in some doubt; see the notes after the results.", "values": {"unscreened_plasma_energy_of_free_electrons_eV": 4.98, "least_unscreened_plasma_energy_over_polarisations_eV": 4.81, "polarisation_of_plasmon_and_onset": "none, as they are those of the mean ε", "lowest_plasmon_eV": 14.22, "interband_onset_eV": null, "reflectance_percent": {"450 nm": 37, "550 nm": 44, "633 nm": 56, "650 nm": 58}, "permittivity_at_633_nm": {"ε1": -5.2, "ε2": 12}, "dip_in_reflectance": {"wavelength_nm": 480, "reflectance_percent": 32}, "interband_ε2": {"0.5 eV": 31, "0.75 eV": 14, "1 eV": 13, "1.25 eV": 27, "1.5 eV": 24, "2 eV": 11, "3 eV": 12, "5 eV": 8.0}, "plasmonic_quality_−ε1/ε2_at_633_nm": 0.44, "colour_CIELAB": {"L*": 73, "a*": 9, "b*": 9, "C*": 13}, "sunlight_absorbed_by_an_opaque_piece_percent": 43, "daylight_through_a_10_nm_film_percent": 43, "width_of_hyperbolic_range_eV": 0.0, "absorption_of_a_small_sphere_in_water_um2_per_um3": {"400 to 700 nm": 19, "700 to 1350 nm": 6.2}, "mean_interband_ε2_from_800_to_2500_nm": 20}, "structure": {"cell": {"a": 4.402, "c": 7.043}, "sites": [["Tm", "2a", 0, 0, 0], ["Zn", "2c", "1/3", "2/3", 0.25], ["Al", "2d", "1/3", "2/3", 0.75]], "relaxed_in": "r²SCAN", "starting_structure": "a calculated one from the Materials Project"}, "ground_state": {"method": "r²SCAN", "program": "our DFT code", "energy_above_hull_meV_per_atom": 16, "magnetic_order_without_4f_moments": "none"}, "notes_on_the_results": {"notes": ["The free electrons' plasma energy is 4.98 eV (5.1 across c and 4.8 along c). The mean ε₁ first rises through zero at 1.12 eV, but with an ε₂ of 19 that is too damped to count as a plasmon. The lowest zero that is sharp, or has little loss, is the plasmon at 14.22 eV.", "Up to 8 eV, the mean ε₂ of the transitions between bands has local peaks of 30 at 1.4 eV and 15 at 4.2 eV. It is already over 1 at 0.3 eV, the lowest energy that is looked at, so no onset is given. A clear window, in which it stays under 1 just above the plasmon, is looked for only where the plasmon lies under 5 eV.", "At 633 nm, depending on the polarisation, it reflects 54% across c and 59% along c, a contrast of 5 points.", "Between 0.5 and 5 eV, a small sphere of it in water absorbs with its most prominent peak at 2.40 eV, where its cross-section for each volume is 25 μm² per μm³ and ε is −3.2 + 9.0i for the polarisation that absorbs most. By 5 eV that cross-section has risen further, to 65. The sphere's plasmon needs ε₁ near −3.5 and a small ε₂.", "From 2.86 eV to 4.02 eV, ε₁ is negative for one polarisation and positive for another, and that is the widest of several such stretches. But to count as hyperbolic it has to be larger in size than ε₂ in both, and no such range is 0.05 eV wide. Within that stretch it comes nearest at 3.40 eV, where ε is 6.1 + 15i across c and −2.9 + 11i along c.", "The remaining notes are on the crystal's structure and ground state.", "Another structure of this formula, one built by analogy with a form of SmZnAl, in space group C2/m, lies 6 meV per atom below the crystal."]}, "run_times": {"this_property": ["Our DFT code, r²SCAN single point with independent-particle optics (6 atoms, 600 k-points, 45 empty bands): 8.4 min on 4 vCPUs (AMD EPYC)."]}}